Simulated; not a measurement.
{"formula": "Rb3La2CeTe6", "space_group": "C2/m", "property": "band gap", "method": {"name": "HSE06, without phonons or spin–orbit coupling", "program": "dft", "known_error": "We have no test on such magnets, and in our tests on 44 magnetic insulators of 3d metals HSE06 missed the measured gap by 0.7 eV on average."}, "notes": ["The least direct gap is taken within one spin.", "Spin–orbit coupling, which is left out, splits a partly filled f shell, and may change this gap markedly.", "Coordinates of k are in the reciprocal axes of the conventional cell.", "The remaining notes are on the crystal's structure and ground state.", "r²SCAN leaves the 4f electron of trivalent Ce at the Fermi level, which can make an insulator a metal. A partly filled 4f shell has several states in r²SCAN, and a calculation can end in one that is up to 0.1 eV per atom above the lowest.", "r²SCAN+rVV10 can choose the wrong magnetic order, or give one to a crystal that really has none."], "caution": "The crystal's structure or ground state is in some doubt; see the notes after the results.", "values": {"band_gap_eV": 2.22, "gap_type": "between opposite spins", "valence_top_at": "Γ", "conduction_bottom_at": "zone-boundary point k = (0.5, 0.5, −0.5)", "least_direct_gap_eV": 2.61, "least_direct_gap_at": "zone-boundary point k = (0, 1, 0)", "band_gap_with_spin_orbit_eV": null}, "structure": {"cell": {"a": 8.138, "b": 14.096, "c": 8.84, "beta": 107.87}, "sites": [["Rb", "2a", 0, 0, 0], ["Rb", "4g", 0, 0.3328, 0], ["La", "4h", 0, 0.1666, 0.5], ["Ce", "2d", 0, 0.5, 0.5], ["Te", "4i", 0.2388, 0, 0.7095], ["Te", "8j", 0.2353, 0.3345, 0.7093]], "relaxed_in": "r²SCAN+rVV10", "starting_structure": "a calculated one from the Alexandria database"}, "ground_state": {"method": "r²SCAN+rVV10", "program": "dft", "energy_above_hull_meV_per_atom": 0, "band_gap_eV": 1.06, "band_gap_with_spin_orbit_eV": 1.0, "magnetic_order": "ferromagnetic", "kind_of_order_is_decided_in_this_method": false}, "notes_on_the_results": {"notes": ["The valence top is in the minority spin, and the conduction bottom in the other.", "HSE06 with spin–orbit coupling isn't set up here for magnets. The change that the coupling makes in r²SCAN+rVV10 would leave a gap of 2.16 eV, but what it does to this partly filled shell there needn't hold in HSE06.", "The remaining notes are on the crystal's structure and ground state.", "The magnetic order is undecided, since the lowest states are too close to rank with confidence. The spins lie 8.1 Å or more apart and hardly couple, so they would be paramagnetic at all but the lowest temperatures."]}, "run_times": {"this_property": ["HSE06 single point with band energies (12 atoms, 18 k-points, bands at 6 k-points, spin-polarised): 14 min on 16 vCPUs (Intel Xeon)."]}}